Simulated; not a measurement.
{"formula": "SrGeO3", "space_group": "Pm-3m", "property": "the volume at which its energy is least, and the bulk modulus", "method": {"name": "AFQMC on the volume, starting from the crystal as relaxed in r²SCAN", "program": "Our DFT code; VASP 6.6.1", "by_quantity": ["bulk modulus: AFQMC, under hydrostatic pressure; in a supercell of 10 atoms, carried to the infinite crystal by the RPA", "volume: AFQMC; in a supercell of 10 atoms, carried to the infinite crystal by the RPA"], "in_general": "Auxiliary-field quantum Monte Carlo (AFQMC), without a constraint, in a supercell of up to 168 electrons, carried to the infinite crystal by Hartree–Fock and the random-phase approximation (RPA). It takes three volumes, without vibrations. For twelve simple crystals its volumes lay 0.9% above the measurements in Goldzak et al. (2022) on average, and r²SCAN's 1.2%. Its bulk moduli missed by 2% (at most 8%), and r²SCAN's by 3%. Our DFT code does the random walk, with harder atomic datasets than a ground state's, at their own cutoff. VASP gives Hartree–Fock and the RPA. Our own scripts choose the supercells, extrapolate in the basis and the k-mesh, and add the parts.", "caveats": ["Our DFT code calculated the energy by auxiliary-field quantum Monte Carlo (AFQMC) at 9.95, 11.00 and 12.16 Å³ per atom, in a supercell of 10 atoms at one k-point, with a basis made from PBEsol's orbitals. VASP carried it to the infinite crystal by the random-phase approximation (RPA) on Hartree–Fock orbitals.", "The errors are judged from the walk's noise, and from our tests on other crystals against measurements and in larger supercells."]}, "notes": ["Our DFT code calculated the energy by auxiliary-field quantum Monte Carlo (AFQMC) at 9.95, 11.00 and 12.16 Å³ per atom, in a supercell of 10 atoms at one k-point, with a basis made from PBEsol's orbitals. VASP carried it to the infinite crystal by the random-phase approximation (RPA) on Hartree–Fock orbitals.", "The errors are judged from the walk's noise, and from our tests on other crystals against measurements and in larger supercells. The curve's shape is r²SCAN's: the volume takes only its slope from AFQMC, and the bulk modulus its curvature too."], "values": {"volume_by_AFQMC_in_Å³_per_atom": 10.96, "correction_by_AFQMC_to_the_volume_in_%": -0.4, "bulk_modulus_by_AFQMC_in_GPa": 205}, "structure": {"cell": {"a": 3.803}, "sites": [["Sr", "1a", 0, 0, 0], ["Ge", "1b", 0.5, 0.5, 0.5], ["O", "3c", 0, 0.5, 0.5]], "relaxed_in": "r²SCAN", "starting_structure": "a measured one from the Crystallography Open Database"}, "notes_on_the_results": {"notes": ["Volume by AFQMC: 10.96 ± 0.12 Å³ per atom, with the atoms at rest, which is 0.4% smaller than r²SCAN's 11.00. That makes a = 3.798 ± 0.014 Å. The difference is no more than the error, so it doesn't settle which volume is the larger.", "Bulk modulus by AFQMC: 205 ± 14 GPa, at that volume. On the same path r²SCAN gives 191 GPa, at its own volume.", "From the smallest volume to the largest, AFQMC's energy changes by −2 meV per atom, and r²SCAN's by −13. Of AFQMC's, Hartree–Fock gives 24, the RPA's correlation 39 and the walk −65.", "Found in the same way, and set against r²SCAN's, the volume with Hartree–Fock alone is about 1% smaller, and with the RPA on Hartree–Fock orbitals it is about 3% smaller."], "on_the_method": {"uncertainty_of_the_calculation": {"bulk modulus": "14 GPa", "volume": "0.12 Å³ per atom"}}}, "run_times": {"this_calculation": ["Our DFT code, PBEsol ground state (5 atoms, 4×4×4 k-mesh): 2 s on 4 vCPUs (AMD EPYC).", "Our DFT code, r²SCAN relaxation in a fixed cell, 3 runs (5 atoms, 686 k-points, 1 step): 4 to 5 s each on 4 vCPUs (AMD EPYC), summing to 14 s.", "Our DFT code, free-projection AFQMC energy with its PBEsol orbitals, 3 runs (10 atoms, 1 k-point, 60 correlated electrons, 195 orbitals): from 4.0 min to 12 min (both of those: statistical error of 0.8 meV per atom) on 32 vCPUs, summing to 22 min."]}}